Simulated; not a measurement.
{"formula": "RuAuAl2", "space_group": "Cmmm", "property": "Mössbauer parameters", "of": {"nucleus": "197Au"}, "method": {"name": "r²SCAN", "program": "dft", "known_error": "Those of linear gold(I) were 11 to 38% too small, and those of square-planar gold(III) up to 1.9 mm/s off, most of all where the measured one is near zero."}, "notes": ["Spin–orbit coupling is left out, which can move the gradients at and beside Au. In our tests it moved some heavy elements' by next to nothing, and Bi's in Bi₂Se₃ by over half.", "Where the asymmetry is near 1, the signs and Vzz's axis say little.", "The line was fitted to shifts from −1.47 to +2.45 mm/s, so one outside that range may be further off."], "caution": "The crystal's structure or ground state is in some doubt; see the notes after the results.", "values": {"sites": {"Au": {"isomer_shift_mm_per_s": null, "quadrupole_splitting_mm_per_s": -2.62, "Vzz_1e21_V_per_m2": -21.9, "asymmetry": 0.9, "Vzz_axis": "along a (towards a neighbouring Ru)"}}}, "structure": {"cell": {"a": 5.817, "b": 6.394, "c": 3.096}, "sites": [["Ru", "2a", 0, 0, 0], ["Au", "2b", 0.5, 0, 0], ["Al", "4f", 0.25, 0.25, 0.5]], "relaxed_in": "r²SCAN", "starting_structure": "a calculated one from the Alexandria database"}, "ground_state": {"method": "r²SCAN", "program": "dft", "energy_above_hull_meV_per_atom": 94, "magnetic_order": "none"}, "notes_on_the_results": {"notes": ["The parameters are for atoms at rest. Velocities are for the γ ray of 77.3 keV. The splitting has the sign of eQVzz, for the ground level's tabulated quadrupole moment Q of +547 mb (Stone, IAEA, INDC(NDS)-0833, 2021).", "At Au the isomer shift comes out as +3.63 mm/s.", "By Löwdin's projections in the DFT code, Au's d orbitals hold 9.55 electrons, and dxy + dx²−y² − (dxz + dyz)/2 − dz² is +0.03, with z along the axis of Vzz. These counts move charge from anions to cations, so they compare only between sites with like neighbours, and to about 0.03 electron. A positive imbalance makes Vzz more positive, but uneven p orbitals, which aren't counted, often outweigh it.", "The isomer shift is against a source in Pt, from the density at the nucleus by a straight line that is fitted to the measured shifts of 12 sites. It misses those by nearly a fifth of their range, so the shift isn't given as a value.", "The remaining notes are on the crystal's structure and ground state.", "Another structure of this formula, one from Alexandria in space group P4/mmm, lies 79 meV per atom below the crystal."]}, "run_times": {"this_property": ["r²SCAN single point with electric field gradients (4 atoms, 17,576 k-points): 96 s on 4 vCPUs (Intel Xeon).", "r²SCAN single point with electric field gradients on a coarser k-mesh as a check (4 atoms, 6,656 k-points): 26 s on 4 vCPUs (Intel Xeon).", "r²SCAN single point (4 atoms, 3,840 k-points): 24 s on 4 vCPUs (Intel Xeon).", "Together these used 9.7 vCPU-minutes."]}}